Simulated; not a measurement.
{"property": "binding energies and charge levels of a defect pair", "host": "silicon", "formula": "Si", "space_group": "Fd-3m", "defect": "B on a site of Si next to a vacancy of Si", "symbol": "B_Si–v_Si", "method": "The defects' values and the gaps are calculated by DFT, and not measured. The main ones are the hybrid HSE06's, with r²SCAN's beside them where those were obtained. The program is the DFT code, a plane-wave PAW code, at 420 eV, with one mean-value k-point in each supercell. In every functional the cell is held at r²SCAN's lattice, and the host's sites and the distances between them are r²SCAN's. At each charge r²SCAN relaxed many starts in the small cell (sites, bonds made or broken, spins and random moves), and the best of those in the main cell. HSE06 then relaxed the best few at the charges that might be stable, with further starts where a carrier might settle on one atom. In the main cell the lowest states' energies add r²SCAN's change from that k-point to a 2×2×2 mesh. Charged cells have Kumagai and Oba's correction (Phys. Rev. B 89, 195205), by our own code, with the static permittivity. Band edges are the perfect crystal's in the same functional, a hybrid's from a coarse mesh plus r²SCAN's change to a fine one, and they aren't shifted to the measured gap. As a check of the size, r²SCAN's lowest structures were relaxed again in the large cell. There is no spin–orbit coupling, dispersion term or vibrational energy. Each run's spin is collinear and fixed. Open shells with no net spin were tried only on dangling bonds in a covalent crystal, or where some moments had turned over by themselves. Holes on separate anions were mostly tried only with parallel spins, so their net spin is undecided.", "known_error": "Against 60 measured levels of pairs, most of them in Si and none a deep one in an oxide, this method's HSE06 missed by 0.09 eV on average and by at most 0.42, so close levels or spins may be in the wrong order, and 14 of the 60 came out metastable or at or beyond a band's edge. Against 18 measured binding energies HSE06 missed by 0.21 eV on average and by at most 0.74, nearly always binding too strongly. Other functionals' values weren't checked against measurements. Levels in wide-gap oxides and nitrides are probably less sure, since they move with the share of exact exchange. The large cell moved about 95% of r²SCAN's levels and bindings by 0.09 eV or less, though it tends to move a layered host's further. Searching 61 defects again, with three times the random moves, found a lower state in HSE06 for 5 of them, by 0.2 to 0.5 eV, and at 7 of 183 stable charges.", "definitions": "The two parts are nearest neighbours of their kinds of site, and an interstitial lies beside its partner or on an atom beside it. A binding energy is the separate parts' energy less the pair's, so it's positive where they attract. At a fixed charge the parts share it in the cheapest way that their counted states allow, which may leave a hole (h⁺) or an electron (e⁻) to the crystal. At a given Fermi level each has its own stable charge, and electrons come and go at that level. A neutral defect is the lowest of its neutral state and its charged ones with their carriers given to the crystal, at the band's edge or self-trapped. Each charge has the lowest sites, shape and spin that were found for it, so a level may join states on unlike sites. Levels are thermodynamic. Stable charges, structures and unlabelled values are HSE06's. A level at or just beyond an edge is of a localised state, and may lie inside the real gap, above all where HSE06's is too narrow. Another functional's values are for the same charges, from its own valence band, and may lie outside its own gap. They're left out where no such state was obtained in it, or its lowest isn't counted. A state isn't counted if a carrier has over 30% of its weight spread on the far half of the atoms, so shallow, hydrogen-like levels are missing, and such a donor or acceptor shows as charged across the gap. Nor is one in which the host breaks down at an extreme charge, by joining its anions with more holes than the parts bring or by further atoms leaving their sites, though most that have a milder charge's shape do count, as do most pairs with v_O at +2. Such states weren't searched in full. A state's energy is its cell's less the perfect cell's, with its electrons exchanged at the valence band's top and no reservoir for its atoms. Its nearest atoms are in Å from its middle. An atom's moment is the spin in its share of the cell, which can be a neighbour's dangling bond's. A small v is a vacancy.", "notes_with_values_in_HSE06_unless_they_name_another_method": ["Some of these results are doubtful; see the notes after them."], "band_gap_eV": {"HSE06": 1.14, "r2SCAN": 0.77}, "binding_energies": {"at_fixed_charge": [{"reaction": "B_Si(-1) + v_Si(+2) → B_Si–v_Si(+1)", "binding_eV": {"HSE06": 0.86, "r2SCAN": 0.8, "r2SCAN_in_the_large_cell": 0.79}}, {"reaction": "B_Si(-1) + v_Si(+1) → B_Si–v_Si(0)", "binding_eV": {"HSE06": 0.71, "r2SCAN": 0.59, "r2SCAN_in_the_large_cell": 0.56}}, {"reaction": "B_Si(-1) + v_Si(0) → B_Si–v_Si(-1)", "binding_eV": {"HSE06": 0.11, "r2SCAN": 0.15, "r2SCAN_in_the_large_cell": 0.12}}], "by_fermi_level_in_HSE06": [{"fermi_level": "the valence band's top", "reaction": "B_Si(-1) + v_Si(+2) → B_Si–v_Si(+1)", "binding_eV": {"HSE06": 0.86}}, {"fermi_level": "mid-gap", "reaction": "B_Si(-1) + v_Si(0) → B_Si–v_Si(0) + e⁻", "binding_eV": {"HSE06": 0.29}}, {"fermi_level": "the conduction band's bottom", "reaction": "B_Si(-1) + v_Si(-2) → B_Si–v_Si(-1) + 2 e⁻", "binding_eV": {"HSE06": -0.48}}], "between_neutral_defects_in_HSE06": {"binding_eV": {"HSE06": 0.86}, "with_their_carriers_in_the_crystal": ["B_Si(-1)"]}, "further_apart_in_r2SCAN": {"charge": -1, "about": "Some pairings beyond nearest neighbours, on the nearest pair's kinds of site, each relaxed once at its spin, with no search. A negative energy means that it's bound more strongly.", "pairings": [{"sites_apart_Å": 3.85, "energy_above_the_nearest_pair_eV": {"r2SCAN": 0.05}}, {"sites_apart_Å": 4.52, "energy_above_the_nearest_pair_eV": {"r2SCAN": 0.19}}, {"sites_apart_Å": 5.45, "energy_above_the_nearest_pair_eV": {"r2SCAN": 0.18}}]}}, "stable_charges_in_HSE06": [1, 0, -1], "charge_transition_levels": [{"transition": "(+1/0)", "above_valence_band_eV": {"HSE06": 0.24, "r2SCAN": 0.09, "r2SCAN_in_the_large_cell": 0.11}, "below_conduction_band_in_HSE06_eV": 0.91}, {"transition": "(0/-1)", "above_valence_band_eV": {"HSE06": 0.75, "r2SCAN": 0.51, "r2SCAN_in_the_large_cell": 0.52}, "below_conduction_band_in_HSE06_eV": 0.4}], "parts_alone": {"B_Si": {"stable_charges_in_HSE06": [-1], "charge_transition_levels": []}, "v_Si": {"stable_charges_in_HSE06": [2, 1, 0, -1, -2], "charge_transition_levels": [{"transition": "(+2/+1)", "above_valence_band_eV": {"HSE06": 0.09, "r2SCAN": -0.12, "r2SCAN_in_the_large_cell": -0.12}, "below_conduction_band_in_HSE06_eV": 1.05}, {"transition": "(+1/0)", "above_valence_band_eV": {"HSE06": 0.15, "r2SCAN": 0.06, "r2SCAN_in_the_large_cell": 0.08}, "below_conduction_band_in_HSE06_eV": 1.0}, {"transition": "(0/-1)", "above_valence_band_eV": {"HSE06": 0.71, "r2SCAN": 0.46, "r2SCAN_in_the_large_cell": 0.48}, "below_conduction_band_in_HSE06_eV": 0.43}, {"transition": "(-1/-2)", "above_valence_band_eV": {"HSE06": 0.99, "r2SCAN": 0.79, "r2SCAN_in_the_large_cell": 0.75}, "below_conduction_band_in_HSE06_eV": 0.16}]}}, "states": [{"method": "HSE06, with r²SCAN's change to the finer mesh in its energy", "charge": 1, "stable_for_fermi_levels_eV": [0.0, 0.24], "net_spin_μB": 0, "structure": "One B lies 0.56 Å from a 4-fold site of Si, with 3 Si at 2.04 Å. A 4-fold site of Si is empty, 2.91 Å from the B.", "energy_eV": {"HSE06": 1121.035}, "of_which_Kumagai_Oba_correction_eV": 0.005, "nearest_atoms": ["B 0.84 0.84 -0.84", "Si 1.79 -0.69 -1.79", "Si 1.79 1.80 0.69", "Si -0.69 1.80 -1.80", "Si 0.42 -2.20 2.20", "Si -2.20 -2.20 -0.42", "Si -2.20 0.43 2.20"]}, {"method": "HSE06, with r²SCAN's change to the finer mesh in its energy", "charge": 0, "stable_for_fermi_levels_eV": [0.24, 0.75], "net_spin_μB": 1, "structure": "One B lies 0.56 Å from a 4-fold site of Si, with 3 Si at 2.03 to 2.04 Å. A 4-fold site of Si is empty, 2.92 Å from the B. Its largest moments, in μB, are 0.55 on Si.", "energy_eV": {"HSE06": 1121.273}, "of_which_Kumagai_Oba_correction_eV": 0, "nearest_atoms": ["B 0.84 -0.84 -0.84", "Si -1.92 2.20 -0.22", "Si -0.68 -1.80 -1.79", "Si 1.78 -1.80 0.69", "Si 0.22 2.20 1.92", "Si 1.79 0.69 -1.79", "Si -2.25 -0.53 2.24"], "next_state_found": {"method": "HSE06, with r²SCAN's change to the finer mesh in its energy", "higher_by_eV": {"HSE06": 0.05}, "net_spin_μB": 1, "structure": "One B lies 0.56 Å from a 4-fold site of Si, with 3 Si at 2.04 Å. A 4-fold site of Si is empty, 2.91 Å from the B. Its largest moments, in μB, are 0.38 on Si, 0.38 on Si and -0.14 on Si."}}, {"method": "HSE06, with r²SCAN's change to the finer mesh in its energy", "charge": -1, "stable_for_fermi_levels_eV": [0.75, 1.14], "net_spin_μB": 2, "structure": "One B lies 0.53 Å from a 4-fold site of Si, with 3 Si at 2.04 Å. A 4-fold site of Si is empty, 2.89 Å from the B. Its largest moments, in μB, are 0.39 on Si, 0.38 on Si and 0.38 on Si.", "energy_eV": {"HSE06": 1122.019}, "of_which_Kumagai_Oba_correction_eV": 0.179, "nearest_atoms": ["B 0.83 -0.83 -0.83", "Si -0.69 -1.79 -1.79", "Si 1.79 -1.79 0.69", "Si 1.79 0.69 -1.79", "Si -2.09 -0.37 2.09", "Si 0.38 2.09 2.10", "Si -2.10 2.09 -0.38"], "next_state_found": {"method": "HSE06, with r²SCAN's change to the finer mesh in its energy", "higher_by_eV": {"HSE06": 0.06}, "net_spin_μB": 0, "structure": "One B lies 0.56 Å from a 4-fold site of Si, with 3 Si at 2.03 to 2.04 Å. A 4-fold site of Si is empty, 2.92 Å from the B."}}, {"method": "HSE06, with r²SCAN's change to the finer mesh in its energy", "charge": -2, "stable_for_fermi_levels_eV": null, "net_spin_μB": 1, "structure": "One B lies 0.53 Å from a 4-fold site of Si, with 3 Si at 2.04 Å. A 4-fold site of Si is empty, 2.89 Å from the B. Its largest moments, in μB, are 0.26 on Si and 0.26 on Si.", "energy_eV": {"HSE06": 1123.287}, "of_which_Kumagai_Oba_correction_eV": 0.547}, {"method": "HSE06, with r²SCAN's change to the finer mesh in its energy", "charge": -3, "stable_for_fermi_levels_eV": null, "net_spin_μB": 2, "structure": "One B lies 0.50 Å from a 4-fold site of Si, with 3 Si at 2.01 Å. A 4-fold site of Si is empty, 2.86 Å from the B. Its largest moments, in μB, are 0.52 on B, 0.25 on Si and 0.25 on Si.", "energy_eV": {"HSE06": 1124.78}, "of_which_Kumagai_Oba_correction_eV": 1.112}], "search": {"charges_tried": [-3, -2, -1, 0, 1, 2, 3], "r2SCAN_relaxations_in_the_small_cell": 355, "r2SCAN_relaxations_in_the_main_cell": 67, "HSE06_relaxations": 12}, "host_crystal": {"lattice": "relaxed in r²SCAN", "primitive_cell_Å": ["0.0000 2.7221 -2.7221", "-2.7221 -2.7221 0.0000", "0.0000 2.7221 2.7221"], "atoms_Å": ["Si -2.0415 0.6805 -2.0416", "Si -0.6805 2.0416 2.0416"], "static_permittivity_in_r2SCAN_xx_yy_zz": [11.7, 11.7, 11.7], "supercells": {"small": {"atoms": 64, "nearest_image_Å": 10.9}, "main": {"atoms": 216, "nearest_image_Å": 16.3, "matrix": [[-3, -6, -3], [-3, 0, 3], [-3, 0, -3]], "k_point": [0.23, -0.23, -0.25]}, "large": {"atoms": 512, "nearest_image_Å": 21.8}}}, "notes_on_the_results": {"notes_with_values_in_HSE06_unless_they_name_another_method": ["B_Si–v_Si(-1) has another spin within 0.1 eV, so its spin is undecided.", "v_Si(0) has another spin within 0.1 eV, so its spin is undecided.", "v_Si(-1) has another spin within 0.1 eV, so its spin is undecided.", "v_Si(-2) has more of the host's atoms off their sites than at 0, so its further carriers may be held by the rearranged host as much as by the defect."]}, "run_times": ["search of many r²SCAN relaxations, four at a time, in the small cell, 12 runs (63 to 64 atoms): 269 to 891 s each on 16 vCPUs (AMD EPYC).", "r²SCAN relaxation, in the main cell, 71 runs: 70 to 686 s each on 8 vCPUs (AMD EPYC).", "HSE06 band edges, in the primitive cell (2 atoms): 7 s on 32 vCPUs (AMD EPYC).", "r²SCAN band edges, in the primitive cell, 2 runs (2 atoms): 6 to 14 s each on 32 vCPUs (AMD EPYC).", "HSE06 relaxation, in the main cell, 13 runs: 7 to 28 s each on one H100.", "r²SCAN single point, in the main cell on 2×2×2 k-points, 23 runs: 87 to 600 s each on 16 vCPUs (AMD EPYC).", "r²SCAN single point, in the main cell, 10 runs: 63 to 177 s each on 8 vCPUs (AMD EPYC).", "r²SCAN relaxation, in the large cell: 113 s on 32 vCPUs (AMD EPYC).", "r²SCAN relaxation, in the large cell, 4 runs: 8 to 16 s each on one H100."]}